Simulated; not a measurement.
{"formula": "Ba(SCN)2", "space_group": "C2/c", "property": "effective masses", "method": {"name": "r²SCAN without spin–orbit coupling or phonons, as the bare bands' conductivity masses, averaged over each edge's carriers at 300 K", "program": "The DFT code and BoltzTraP2 26.3.1", "known_error": "We have no test on bands as narrow as its holes', whose masses depend strongly on the functional, and whose real carriers often hop as small polarons, while in our tests the electrons' masses of 12 semiconductors were 8% off HSE06's."}, "notes": ["A carrier's mass is the harmonic mean over directions.", "The distance to the next band is the least at one k-point, among the states within 0.1 eV of the edge.", "Coordinates of k are in the reciprocal axes of the conventional cell.", "The remaining notes are on the crystal's structure and ground state.", "The gap in r²SCAN is typically 20 to 30% too narrow, by our tests."], "values": {"electron_mass_mₑ": 2.2, "electron_masses_by_direction_mₑ": {"at 5° from a": 1.3, "along b": 3.1, "at 5° from the normal to the ab plane": 3.5}, "electron_density_of_states_mass_mₑ": 4.6, "effective_density_of_conduction_states_at_300_K_per_cm3": 2.5e+20, "conduction_bottom_at": "near k = (1, 0, 0.33)", "distance_to_the_next_conduction_band_eV": 0.0, "hole_mass_mₑ": 6.6, "hole_masses_by_direction_mₑ": {"at 21° from a": 3.6, "along b": 7.5, "at 21° from the normal to the ab plane": 21}, "hole_density_of_states_mass_mₑ": 9.5, "effective_density_of_valence_states_at_300_K_per_cm3": 7.4e+20, "valence_top_at": "near k = (0.89, 0, 0.33)", "distance_to_the_next_valence_band_eV": 0.0}, "structure": {"cell": {"a": 10.443, "b": 6.86, "c": 8.541, "beta": 89.56}, "sites": [["Ba", "4e", 0, 0.1036, 0.25], ["C", "8f", 0.1204, 0.356, 0.6073], ["N", "8f", 0.0626, 0.2223, 0.5578], ["S", "8f", 0.2011, 0.4617, 0.1777]], "relaxed_in": "r²SCAN", "starting_structure": "a calculated one from the Materials Project"}, "ground_state": {"method": "r²SCAN", "program": "dft", "energy_above_hull_meV_per_atom": 135, "magnetic_order": "none"}, "run_times": {"this_property": ["r²SCAN single point with band energies, 6 runs (14 atoms, 36 k-points): from 4 s (bands at 53 k-points) to 26 s (bands at 320 k-points) on 16 vCPUs (AMD EPYC), summing to 80 s.", "r²SCAN single point with band energies (14 atoms, 36 k-points, bands at 2 k-points): 9 s on 4 vCPUs (AMD EPYC).", "BoltzTraP2, band interpolation and Boltzmann transport (14 atoms, 9 bands, 644 irreducible k-points): 29 s on 4 vCPUs (AMD EPYC).", "Together these used 24 vCPU-minutes."]}}